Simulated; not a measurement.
{"formula": "Cu2CdSnS4", "space_group": "I-42m", "property": "point defect", "of": {"defect": "interstitial H"}, "method": {"name": "HSE06 supercell at one k-point, with the atoms relaxed from where r²SCAN left them after a search in PBEsol, and corrected for its size, with r²SCAN's changes of energy in a larger supercell of 128 atoms", "program": "VASP 6.6.1, with our DFT code for the band gap and the permittivities, our DFT code for the step to the valence-band top and the gap's change on relaxing, and pydefect 0.10.1 for the correction", "known_error": "Hydrogen's levels were 0.09 eV from measured ones on average in eight semiconductors; those tests had no larger supercell and no relaxation in the hybrid. Any check of this hybrid's levels against measurement, here or in the notes, used r²SCAN's step from the supercell's highest filled level to the valence-band top. None was repeated with the hybrid's own step, which is used here. That step is calculated in our DFT code, and is taken to be the same in VASP."}, "notes": ["Charges from +1 to −1 were calculated, in a supercell of 48 atoms whose images lie 10.4 Å apart. There, at one mean-value k-point, away from Γ, VASP relaxed 17 defect structures with PBEsol, and then, with r²SCAN, the best at each charge that the defect held. A relaxation stops, often at its first step in the second functional, once it is predicted to gain under 4 meV more in the first or 8 meV in the second, and that gain is counted. One that runs out of steps may have up to 50 meV left. The size correction (after Kumagai and Oba) uses a static permittivity of 11.6 to 11.7 by axis, from our DFT code's perturbation theory with r²SCAN. That functional gives this crystal a direct gap of only 0.29 eV, so the permittivity is a rough one, from a coarse k-mesh that avoids the points of high symmetry.", "Only its likeliest places were calculated, so a lower one may have been missed. Only the nearest neighbours are listed, so longer bonds may be left out.", "The remaining notes are on the crystal's structure and ground state.", "r²SCAN puts Cu's and Ag's filled d levels too high, so such a compound's gap is typically 0.6 to 1.1 eV too narrow, and can close."], "caution": "Some of these results are doubtful; see the notes after them.", "values": {"host_band_gap_eV": 1.21, "stable_charges": [1, -1], "further_charges_may_be_stable": true, "transition_levels": [{"charges": "+1/-1", "above_valence_band_eV": 1.1, "below_conduction_band_eV": 0.1}]}, "structure": {"cell": {"a": 5.582, "c": 10.882}, "sites": [["Cu", "4d", 0, 0.5, 0.25], ["Cd", "2a", 0, 0, 0], ["Sn", "2b", 0, 0, 0.5], ["S", "8i", 0.2416, 0.2416, 0.3603]], "relaxed_in": "r²SCAN", "starting_structure": "a calculated one from the Materials Project"}, "ground_state": {"method": "r²SCAN", "program": "our DFT code", "energy_above_hull_meV_per_atom": 6, "magnetic_order": "none"}, "notes_on_the_results": {"notes": ["VASP then relaxed the perfect cell and four of the defect's structures in HSE06, on the same lattice. The perfect cell's atoms moved by up to 0.04 Å, which gained 0.15 eV, and the defect's structures were given the same moves beforehand. The valence-band top is the perfect cell's highest level, moved by HSE06's own step from its k-point to the true top. The gap of 1.21 eV is HSE06's by our DFT code on r²SCAN's structure, plus the 0.14 eV by which relaxing widened it in the crystal's own cell. These values leave out spin–orbit coupling, which narrows the ground state's gap by 0.03 eV. The step from the perfect cell's highest filled level to the valence-band top is 0.17 eV, by two HSE06 runs in our DFT code: the relaxed perfect supercell at its one k-point, and the crystal's own cell on a k-mesh, with its atoms given that part of the supercell's moves which keeps the crystal's symmetry. Having only one k-point shifts that level, usually downwards through the exact exchange, and counting the step from it cancels that error.", "With r²SCAN, VASP also relaxed the states that are stable or nearly so in a larger supercell, of 128 atoms whose images lie 15.6 Å apart, and corrected them likewise. That changed their energies by +0.01 eV at +1, −0.03 eV at 0 and +0.08 eV at −1. HSE06 wasn't run in that cell, and its energies at those charges are given the same changes.", "As the Fermi level rises through the gap, the defect's charge goes from +1 to −1. (+1/−1) lies 1.10 eV above the valence-band top and 0.10 eV below the conduction-band bottom. It takes more than one electron at once, but there the charge 0 lies 0.09 eV higher by a hydrogen-like estimate, so near that a negative U isn't shown.", "Counting from the valence-band top, the study from r²SCAN's energies, in HSE06's gap of 1.07 eV on r²SCAN's structure, has (+1/0) shallow, about 0.012 eV from the conduction-band bottom by a hydrogen-like model.", "At a charge of +1, it has 1 S at 1.35 Å. At a charge of −1, it has 1 S at 1.35 Å, and one S atom has moved 0.9 Å towards it.", "The defect's own relaxation in HSE06 gained 0.04 eV at +1, 0.12 eV at 0 and 0.03 eV at −1.", "From H₂ gas at 1000 K and 1 bar, whatever else that would form, H⁺ costs 0.89 eV with the Fermi level at the valence-band top.", "A charge of 0 came out stable in r²SCAN, and here its energy is only an estimate, so the level that skips it may be false.", "The level (+1/−1) lies so near the conduction-band bottom that the charge −1 may not be stable."]}, "run_times": {"this_property": ["Our DFT code, HSE06 single point with band energies (8 atoms, 5×5×5 k-mesh, bands at 2 k-points): 56 s on 16 vCPUs (AMD EPYC).", "Our DFT code, r²SCAN single point with band energies (8 atoms, 147 k-points, bands at 4 k-points): 10 s on 4 vCPUs (AMD EPYC).", "Our DFT code, r²SCAN DFPT permittivity and Born charges with their ground state (8 atoms, 75 k-points): 9.0 min on 4 vCPUs (AMD EPYC).", "Our DFT code, r²SCAN DFPT Γ-point phonons with their ground state (8 atoms, 75 k-points): 8.0 min on 16 vCPUs (AMD EPYC).", "pydefect, finite-size charge corrections, 24 runs: 2 to 4 s each on 4 vCPUs (AMD EPYC), summing to 53 s.", "Our DFT code, HSE06 single point of the perfect supercell for the step to the valence-band top (48 atoms, 1 k-point): 1.8 min on 16 vCPUs (Intel Xeon).", "Our DFT code, HSE06 single point with band edges, on the relaxed atoms, for the step to the valence-band top (8 atoms, 125 k-points): 90 s on 16 vCPUs (Intel Xeon).", "Our DFT code, HSE06 single point with band edges for the step to the valence-band top (8 atoms, 125 k-points): 28 s on 16 vCPUs (Intel Xeon).", "Its runs, timed or not, include those on the perfect crystal, and the semilocal search for the defect's structures."]}}